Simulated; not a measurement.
{"series": "Binding of NH₃, to give Cu(II) with n × ammonia, at a net charge of +2", "what_changes": "the number of ligands, n", "about": "These values are gathered from the members' own records, and the series may have further members that aren't given here. A pair of members is compared in the methods that have both. The methods disagree on it if two put it in opposite orders, each by more than any stated margin, and it's otherwise too close to tell if one is within that margin. Signs are counted likewise. A percentage is null where the mean size is within the margin. Agreement between methods doesn't show that they're right.", "quantities": [{"quantity": "log₁₀ K of binding, with 12 outer waters", "methods_and_checks": ["Single points in def2-TZVPD and SMD water, with any CCSD(T) in a local approximation (DLPNO) and near its basis limit, on B3LYP-D4's structures and vibrations of the lowest forms that a learned potential proposed, at 25 °C. Any CCSD(T) has ωB97M-V's outer waters. All methods share their arrangements, which scatter by about 6 kJ/mol a solute, so small differences between members may be chance. Against 553 binding constants that were measured, or follow from measured constants, ωB97M-V's values with 12 outer waters were 2.5 powers of ten off on average (50% of their mean size), with a mean error of +1.8. The other methods' average misses were: PBE0-D3(BJ) 3.3, r²SCAN-D4 2.9, CCSD(T) 2.5 (on 131). Between like-charged cases that differ only in the ion or the ligand, the 2741 changes were off by 67% of their measured mean size, and 92% of the 1754 of a power of ten or more had the right sign. Within one oxidation state, the 2708 changes were off by 67% of their measured mean size, and 92% of the 1736 of a power of ten or more had the right sign. The check of ωB97M-V, whose marks were 2 powers of ten, 50% and 85%, was missed."]}, {"quantity": "log₁₀ K of binding, with no outer waters", "methods_and_checks": ["Single points in def2-TZVPD and SMD water, with any CCSD(T) in a local approximation (DLPNO) and near its basis limit, on B3LYP-D4's structures and vibrations of the lowest forms that a learned potential proposed, at 25 °C. Each species' form was chosen by ωB97M-V, allowing for outer waters, and so needn't be its lowest without them, or in another method. Against 553 binding constants that were measured, or follow from measured constants, ωB97M-V's values with no outer waters were 9.3 powers of ten off on average (185% of their mean size), with a mean error of +9.3. The other methods' average misses were: PBE0-D3(BJ) 10.0, r²SCAN-D4 10.1, LC-ωPBE-D3(BJ) 10.4, CCSD(T) 9.1 (on 188). Between like-charged cases that differ only in the ion or the ligand, the 2741 changes were off by 121% of their measured mean size, and 93% of the 1754 of a power of ten or more had the right sign. Within one oxidation state, the 2708 changes were off by 120% of their measured mean size, and 93% of the 1736 of a power of ten or more had the right sign. The check of ωB97M-V, whose marks were 2 powers of ten, 50% and 85%, was missed."], "members": [{"member": "n = 1", "note": "[Cu(H₂O)₆]²⁺ + NH₃ ⇌ [Cu(NH₃)(H₂O)₄]²⁺ + 2 H₂O.", "ωB97M-V": 7.4, "PBE0-D3(BJ)": 8.6, "r²SCAN-D4": 8.1, "LC-ωPBE-D3(BJ)": 9.8}, {"member": "n = 2", "note": "[Cu(NH₃)(H₂O)₄]²⁺ + NH₃ ⇌ [Cu(NH₃)₂(H₂O)₄]²⁺.", "ωB97M-V": 7.8, "PBE0-D3(BJ)": 8.1, "r²SCAN-D4": 8.4, "LC-ωPBE-D3(BJ)": 8.0}, {"member": "n = 3", "note": "[Cu(NH₃)₂(H₂O)₄]²⁺ + NH₃ ⇌ [Cu(NH₃)₃(H₂O)₂]²⁺ + 2 H₂O.", "ωB97M-V": 5.7, "PBE0-D3(BJ)": 7.0, "r²SCAN-D4": 6.2, "LC-ωPBE-D3(BJ)": 8.0}, {"member": "n = 4", "note": "[Cu(NH₃)₃(H₂O)₂]²⁺ + NH₃ ⇌ [Cu(NH₃)₄(H₂O)₂]²⁺.", "ωB97M-V": 4.5, "PBE0-D3(BJ)": 5.0, "r²SCAN-D4": 4.9, "LC-ωPBE-D3(BJ)": 5.0}, {"member": "n = 5", "note": "[Cu(NH₃)₄(H₂O)₂]²⁺ + NH₃ ⇌ [Cu(NH₃)₅]²⁺ + 2 H₂O.", "ωB97M-V": 2.7, "PBE0-D3(BJ)": 3.4, "r²SCAN-D4": 2.7, "LC-ωPBE-D3(BJ)": 3.9}, {"member": "n = 6", "note": "[Cu(NH₃)₅]²⁺ + NH₃ ⇌ [Cu(NH₃)₆]²⁺.", "ωB97M-V": -1.9, "PBE0-D3(BJ)": -2.1, "r²SCAN-D4": -2.4, "LC-ωPBE-D3(BJ)": -2.7}], "agreement": {"margin": 0.5, "all methods": {"on_each_member's_sign": {"agree": 6, "disagree": 0}, "on_each_pair's_order": {"agree": 13, "disagree": 0, "too_close_to_tell": 2}}, "PBE0-D3(BJ) against ωB97M-V": {"on_each_member's_sign": {"agree": 6, "disagree": 0}, "on_each_pair's_order": {"agree": 14, "disagree": 0, "too_close_to_tell": 1}, "mean_difference": 0.633, "mean_absolute_difference_as_percent_of_the_mean_size": 14.0, "mean_absolute_difference_in_changes_between_members_as_percent_of_their_mean_size": 16.3}, "r²SCAN-D4 against ωB97M-V": {"on_each_member's_sign": {"agree": 6, "disagree": 0}, "on_each_pair's_order": {"agree": 14, "disagree": 0, "too_close_to_tell": 1}, "mean_difference": 0.283, "mean_absolute_difference_as_percent_of_the_mean_size": 9.0, "mean_absolute_difference_in_changes_between_members_as_percent_of_their_mean_size": 12.4}, "LC-ωPBE-D3(BJ) against ωB97M-V": {"on_each_member's_sign": {"agree": 6, "disagree": 0}, "on_each_pair's_order": {"agree": 13, "disagree": 0, "too_close_to_tell": 2}, "mean_difference": 0.967, "mean_absolute_difference_as_percent_of_the_mean_size": 24.7, "mean_absolute_difference_in_changes_between_members_as_percent_of_their_mean_size": 36.1}}}, {"quantity": "the product's shortest bond from the centre to that ligand, in Å", "methods_and_checks": ["B3LYP-D4 in C-PCM water, with no outer waters. Each species' form was chosen by ωB97M-V, allowing for outer waters, and so needn't be its lowest without them, or in another method."], "members": [{"member": "n = 1", "note": "In [Cu(NH₃)(H₂O)₄]²⁺.", "B3LYP-D4": 1.979}, {"member": "n = 2", "note": "In [Cu(NH₃)₂(H₂O)₄]²⁺.", "B3LYP-D4": 1.988}, {"member": "n = 3", "note": "In [Cu(NH₃)₃(H₂O)₂]²⁺.", "B3LYP-D4": 2.017}, {"member": "n = 4", "note": "In [Cu(NH₃)₄(H₂O)₂]²⁺.", "B3LYP-D4": 2.054}, {"member": "n = 5", "note": "In [Cu(NH₃)₅]²⁺.", "B3LYP-D4": 2.066}, {"member": "n = 6", "note": "In [Cu(NH₃)₆]²⁺.", "B3LYP-D4": 2.079}]}]}